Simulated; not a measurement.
{"material": "amorphous SiO₂/largely crystalline HfO₂ with an oxide layer of 75% U and 25% Be", "family": "dipole layers between amorphous silica and largely crystalline hafnia", "design": {"dopant": "Be", "codopant": "U", "share": 75}, "added_cations_1e14_per_cm2": {"Be": 1.81, "U": 5.44}, "method": "Learned potentials made this structure. NEP89 quenched the two films, and PET-MAD relaxed them, and then, with every mass set to 25 u, melted the middle of the stack at 5000 K, held it at 3200 K for 4.5 ps, cooled it to 1400 K in 9 ps and then to 100 K, and relaxed it. r²SCAN at 500 eV (PAW, Γ point, dipole correction) then relaxed it for up to 12 steps, towards 0.12 eV/Å. Atoms tagged 0 stayed where the potentials put them, and those tagged 2 moved as one body. The undoped stacks' and crystalline oxides' values were calculated beforehand in the DFT code, with the same PAW files. A threshold shift is the vacuum step of a blank, which is the same stack with a layer of HfO₂, less this stack's.", "check_against_measurements": "This method missed its check: for six elements, differences between mean shifts were 0.32 V off, where 0.25 was allowed and predicting no change gives 0.44. That supports a large change's direction, and not its size. The other quantities are unchecked. No measured shift was compared for Be. No measured shift was compared for U.", "limits": "There is no silicon channel, gate metal or fixed charge, and the layer was put at the interface by hand. The potentials have no explicit long-range electrostatics. PET-MAD's energies favour large dipoles more than r²SCAN's do, so it probably exaggerates differences between layers. The slab's free faces can set its gap. The melt's height is fixed by an assumed volume for each oxide, which the added thickness mostly repeats.", "note": "This is one small glass. Its step scatters from glass to glass by 0.6 to 1.2 V, depending on the layer, so only the mean of many is a prediction. A state's shares are as the DFT code divides it among the atoms, and another division would give other shares.", "zero_of_the_shifts": "The blank only adds HfO₂ to HfO₂, which should shift nothing, yet its vacuum step lies 0.26 ± 0.05 V from that of the stack with no layer, for an unknown cause. So the zero of these shifts is unsure by about that much, and those from the blank were mostly more negative than the measured ones. This layer's mean shift is negative from the blank and positive from the stack with no layer, so the calculation doesn't show which way it moves a threshold.", "threshold_shift_of_all_cells_V": {"mean": -0.044, "standard_error": 0.062, "cells": 123, "mean_from_the_stack_with_no_layer": 0.228}, "r2SCAN": {"vacuum_step_hafnia_less_silica_eV": -1.578, "slab_gap_eV": 1.492, "highest_filled_state_shares": {"Si": 0.0, "O": 0.95, "Hf": 0.05, "Be": 0.0, "U": 0.01}, "lowest_empty_state_shares": {"Si": 0.0, "O": 0.09, "Hf": 0.0, "Be": 0.0, "U": 0.9}, "threshold_shift_V": -0.2, "largest_force_left_eV_per_angstrom": 0.333, "dopants": {"Be": {"effective_coordination_number": 2.95, "oxygen_bond_angstrom": 1.552, "share_of_its_oxygens_on_Si": 0.67, "share_of_its_oxygens_on_Hf": 0.17}, "U": {"effective_coordination_number": 4.59, "oxygen_bond_angstrom": 2.022, "share_of_its_oxygens_on_Si": 0.27, "share_of_its_oxygens_on_Hf": 0.38}}, "Si_O_Si_bridges": 39, "oxygens_on_one_Si": 18, "O_O_bonds": 0}, "structure_from_the_learned_potentials": {"cell_angstrom": [10.5, 10.5, 30.0], "elements": "Si O O Si O O O O O O O O O O Si O O O O Si O Si O Si O O O Si O O Si O Si Si O O O O O Si O O Si Si Si Si Si O O O O O O Si Si O O O Si Si Si Si O O O O O O Si Si O O O O O Hf O O Hf Hf O O O Hf Hf O Hf O Hf O O Hf O O O O O O O O O O Hf Hf O Hf O Hf Hf Hf O O Hf O O O O O O O O Hf O O O O O O Hf O O Hf O Hf Hf O Hf O Hf Hf Hf O O O O O O Be O O O O U O O O O O O U U U U O O O O U O O O Be", "tags": "0110000011001011011111110101001001100110111010111110011011000011000001101222211212122212221112222212212111211111211122111211212112221111222121221111111111111111111111111111", "positions_angstrom": [[5.218, 5.362, 8.172], [3.314, 7.048, 11.05], [7.989, 3.614, 9.227], [4.324, 3.213, 6.283], [1.137, 1.319, 6.099], [6.629, 0.207, 6.302], [0.399, 10.289, 8.253], [4.559, 6.758, 7.613], [2.031, 5.465, 9.381], [9.228, 7.373, 12.467], [2.836, 3.386, 5.642], [2.194, 7.564, 6.829], [1.037, 8.065, 9.915], [7.838, 1.337, 8.419], [1.575, 3.868, 9.346], [8.48, 5.898, 10.039], [4.456, 1.588, 6.412], [9.11, 9.161, 10.021], [6.95, 4.421, 11.694], [9.945, 1.344, 17.499], [5.671, 5.448, 9.733], [4.181, 10.01, 9.597], [3.104, 0.597, 10.131], [9.703, 1.201, 11.923], [0.028, 6.51, 5.681], [1.556, 4.218, 13.47], [10.154, 7.907, 7.834], [1.816, 6.735, 10.465], [5.563, 3.87, 5.407], [4.366, 4.037, 7.706], [0.742, 9.238, 17.647], [4.326, 9.26, 6.461], [7.028, 4.199, 6.109], [9.158, 4.69, 9.187], [1.026, 6.159, 11.758], [3.38, 8.829, 8.825], [7.637, 2.713, 6.317], [4.864, 9.183, 10.831], [2.695, 1.372, 12.65], [1.472, 2.885, 6.378], [2.561, 5.934, 15.021], [0.481, 2.569, 17.92], [6.208, 0.091, 13.713], [0.607, 7.782, 6.511], [4.028, 8.229, 11.911], [0.201, 0.11, 6.632], [6.995, 5.733, 10.725], [10.446, 7.153, 20.558], [1.34, 8.213, 16.547], [6.96, 7.237, 16.37], [9.042, 4.882, 13.649], [1.792, 2.91, 7.969], [9.182, 0.542, 6.321], [3.011, 10.472, 13.451], [7.515, 2.169, 9.765], [9.522, 5.233, 7.73], [8.51, 1.61, 10.918], [2.332, 3.046, 10.522], [10.381, 8.952, 9.066], [7.81, 1.194, 6.817], [5.103, 0.162, 6.854], [3.623, 8.076, 7.4], [10.494, 3.958, 9.742], [2.82, 1.221, 16.864], [5.194, 0.178, 8.461], [0.514, 9.245, 5.797], [6.644, 5.122, 7.404], [0.252, 3.848, 5.905], [9.777, 5.136, 6.143], [2.203, 1.532, 11.103], [2.531, 7.04, 18.557], [8.309, 4.967, 5.421], [7.59, 9.969, 20.916], [5.502, 8.675, 22.768], [5.503, 5.956, 22.584], [2.005, 7.211, 24.165], [2.004, 5.957, 22.584], [4.444, 4.004, 12.214], [8.995, 5.526, 20.325], [5.5, 1.955, 24.157], [4.366, 8.49, 16.863], [3.75, 0.662, 24.522], [3.775, 7.329, 20.671], [7.251, 9.793, 23.054], [0.252, 4.548, 23.071], [1.999, 3.43, 22.775], [5.84, 6.793, 20.572], [7.248, 3.102, 24.591], [8.999, 1.955, 24.159], [9.002, 3.434, 22.778], [9.021, 2.258, 16.537], [5.39, 7.921, 15.3], [4.889, 0.49, 18.534], [7.251, 8.357, 24.587], [1.995, 0.707, 22.57], [9.006, 5.962, 22.59], [8.998, 0.708, 22.57], [2.004, 8.677, 22.767], [0.315, 4.709, 21.047], [0.249, 3.102, 24.593], [5.5, 0.704, 22.569], [0.232, 0.084, 16.875], [3.752, 4.545, 23.064], [9.231, 8.742, 20.169], [9.109, 3.512, 19.517], [5.734, 0.252, 20.331], [3.753, 8.359, 24.586], [1.953, 6.39, 20.463], [9.564, 4.133, 17.372], [1.889, 0.512, 20.447], [5.01, 5.863, 15.659], [2.808, 2.053, 19.534], [5.502, 7.209, 24.166], [6.708, 9.338, 14.605], [2.854, 4.649, 20.438], [4.697, 7.648, 13.299], [7.248, 0.661, 24.526], [3.755, 5.914, 24.538], [7.904, 4.438, 16.082], [6.201, 4.152, 14.184], [4.594, 0.136, 13.898], [3.753, 9.794, 23.05], [7.153, 4.993, 21.01], [0.575, 5.207, 18.569], [7.253, 5.914, 24.544], [3.726, 10.156, 20.894], [9.003, 8.68, 22.776], [9.944, 8.62, 18.359], [8.785, 1.774, 20.502], [5.502, 3.429, 22.772], [0.26, 5.915, 24.547], [1.998, 1.955, 24.158], [7.813, 7.318, 20.358], [3.854, 8.654, 18.772], [1.884, 5.854, 17.043], [3.956, 3.133, 15.243], [0.254, 9.796, 23.052], [0.247, 0.66, 24.527], [9.005, 7.212, 24.172], [1.326, 3.502, 19.628], [7.251, 4.548, 23.069], [8.312, 5.542, 18.311], [3.75, 3.103, 24.587], [0.257, 8.358, 24.586], [6.834, 1.91, 20.38], [6.76, 10.181, 12.199], [2.804, 4.173, 17.548], [1.375, 8.781, 15.088], [0.57, 7.678, 14.224], [9.464, 10.244, 12.592], [9.171, 0.764, 18.84], [2.088, 10.029, 14.657], [8.146, 8.726, 11.964], [6.037, 2.337, 10.385], [1.934, 9.687, 18.767], [5.654, 8.708, 19.686], [5.535, 3.429, 17.806], [0.232, 9.865, 20.98], [6.757, 7.182, 11.403], [6.525, 5.452, 17.146], [3.968, 4.536, 14.018], [3.999, 2.3, 17.565], [7.912, 3.358, 13.842], [0.477, 1.984, 20.7], [0.188, 5.21, 16.014], [0.612, 1.184, 11.131], [2.864, 9.263, 12.373], [0.652, 5.834, 13.794], [6.873, 1.557, 13.996], [5.474, 6.142, 18.719], [9.546, 2.309, 13.142], [5.698, 3.541, 11.255]]}, "structure_after_r2SCAN": {"cell_angstrom": [10.5, 10.5, 30.0], "elements": "Si O O Si O O O O O O O O O O Si O O O O Si O Si O Si O O O Si O O Si O Si Si O O O O O Si O O Si Si Si Si Si O O O O O O Si Si O O O Si Si Si Si O O O O O O Si Si O O O O O Hf O O Hf Hf O O O Hf Hf O Hf O Hf O O Hf O O O O O O O O O O Hf Hf O Hf O Hf Hf Hf O O Hf O O O O O O O O Hf O O O O O O Hf O O Hf O Hf Hf O Hf O Hf Hf Hf O O O O O O Be O O O O U O O O O O O U U U U O O O O U O O O Be", "tags": "0110000011001011011111110101001001100110111010111110011011000011000001101222211212122212221112222212212111211111211122111211212112221111222121221111111111111111111111111111", "positions_angstrom": [[5.218, 5.362, 8.172], [3.154, 7.037, 11.142], [8.012, 3.644, 9.221], [4.324, 3.213, 6.283], [1.137, 1.319, 6.099], [6.629, 0.207, 6.302], [0.399, 10.289, 8.253], [4.559, 6.758, 7.613], [2.012, 5.525, 9.298], [9.112, 7.491, 12.925], [2.836, 3.386, 5.642], [2.194, 7.564, 6.829], [1.099, 8.177, 9.861], [7.838, 1.337, 8.419], [1.594, 3.908, 9.298], [8.553, 5.941, 10.024], [4.456, 1.588, 6.412], [9.126, 9.121, 10.048], [7.086, 4.527, 11.727], [10.054, 2.013, 17.078], [5.729, 5.5, 9.73], [4.173, 10.031, 9.554], [3.121, 0.647, 10.046], [9.819, 1.281, 11.925], [0.028, 6.51, 5.681], [1.98, 4.764, 13.166], [10.154, 7.907, 7.834], [1.733, 6.775, 10.357], [5.563, 3.87, 5.407], [4.366, 4.037, 7.706], [0.813, 9.904, 17.284], [4.326, 9.26, 6.461], [7.028, 4.199, 6.109], [9.193, 4.7, 9.189], [0.673, 6.278, 11.487], [3.38, 8.829, 8.825], [7.637, 2.713, 6.317], [4.86, 9.161, 10.76], [3.112, 1.544, 12.495], [1.472, 2.885, 6.378], [2.724, 6.449, 14.817], [0.544, 3.27, 17.495], [6.374, 0.244, 13.341], [0.607, 7.782, 6.511], [3.96, 8.291, 11.814], [0.201, 0.11, 6.632], [7.069, 5.796, 10.7], [10.595, 7.905, 20.176], [1.303, 8.734, 16.258], [6.968, 7.883, 16.236], [9.387, 4.906, 13.474], [1.792, 2.91, 7.969], [9.182, 0.542, 6.321], [3.201, 10.651, 13.312], [7.606, 2.184, 9.773], [9.522, 5.233, 7.73], [8.744, 1.666, 10.807], [2.432, 3.152, 10.454], [10.381, 8.952, 9.066], [7.81, 1.194, 6.817], [5.103, 0.162, 6.854], [3.623, 8.076, 7.4], [10.53, 3.967, 9.74], [2.854, 1.896, 16.5], [5.194, 0.178, 8.461], [0.514, 9.245, 5.797], [6.644, 5.122, 7.404], [0.252, 3.848, 5.905], [9.777, 5.136, 6.143], [2.364, 1.655, 11.056], [2.664, 7.74, 18.234], [8.309, 4.967, 5.421], [7.736, 10.735, 20.538], [5.649, 9.449, 22.394], [5.651, 6.73, 22.21], [2.153, 7.984, 23.791], [2.152, 6.731, 22.21], [4.6, 4.188, 12.162], [9.139, 6.274, 19.992], [5.647, 2.729, 23.783], [4.427, 9.07, 16.518], [3.898, 1.436, 24.148], [3.91, 8.117, 20.328], [7.398, 10.567, 22.68], [0.4, 5.322, 22.697], [2.147, 4.204, 22.401], [5.979, 7.565, 20.248], [7.396, 3.876, 24.217], [9.146, 2.729, 23.786], [9.149, 4.207, 22.404], [9.1, 2.89, 16.07], [5.462, 8.399, 15.028], [4.944, 1.147, 18.138], [7.398, 9.131, 24.213], [2.143, 1.48, 22.196], [9.153, 6.735, 22.216], [9.146, 1.482, 22.197], [2.151, 9.451, 22.393], [0.469, 5.458, 20.662], [0.397, 3.876, 24.219], [5.648, 1.478, 22.196], [0.333, 0.742, 16.469], [3.899, 5.319, 22.69], [9.355, 9.49, 19.834], [9.239, 4.239, 19.136], [5.87, 0.993, 19.936], [3.901, 9.132, 24.212], [2.093, 7.152, 20.152], [9.656, 4.816, 17.074], [2.014, 1.238, 20.068], [5.213, 6.371, 15.374], [2.942, 2.757, 19.122], [5.65, 7.983, 23.792], [7.029, 9.414, 14.045], [2.983, 5.402, 20.088], [4.701, 7.638, 13.116], [7.396, 1.434, 24.152], [3.903, 6.687, 24.164], [8.02, 5.116, 15.812], [6.37, 4.204, 14.192], [4.802, -0.024, 13.78], [3.9, 10.567, 22.676], [7.297, 5.728, 20.641], [0.632, 5.921, 18.19], [7.4, 6.688, 24.17], [3.859, 10.904, 20.507], [9.15, 9.454, 22.402], [9.991, 9.363, 18.008], [8.926, 2.483, 20.123], [5.65, 4.203, 22.398], [0.407, 6.688, 24.173], [2.146, 2.729, 23.784], [7.947, 8.059, 20.014], [3.98, 9.388, 18.441], [1.988, 6.557, 16.779], [3.94, 3.772, 14.969], [0.401, 10.569, 22.678], [0.395, 1.434, 24.153], [9.152, 7.986, 23.798], [1.502, 4.247, 19.232], [7.399, 5.321, 22.695], [8.431, 6.266, 17.987], [3.897, 3.877, 24.213], [0.404, 9.132, 24.212], [6.98, 2.633, 19.939], [6.839, 10.402, 11.809], [2.844, 4.836, 17.341], [1.478, 9.18, 14.788], [0.982, 8.081, 13.788], [9.526, 10.295, 12.544], [9.282, 1.499, 18.433], [2.234, 10.442, 14.522], [8.191, 8.814, 11.956], [6.174, 2.372, 10.492], [2.021, 10.378, 18.368], [5.801, 9.446, 19.308], [5.659, 4.064, 17.46], [0.355, 10.629, 20.605], [6.87, 7.268, 11.37], [6.613, 6.05, 16.945], [3.993, 5.199, 13.708], [4.076, 2.976, 17.172], [8.045, 3.495, 13.918], [0.629, 2.724, 20.28], [0.288, 5.863, 15.661], [0.806, 1.274, 11.304], [2.903, 9.408, 12.305], [0.564, 6.198, 13.542], [6.892, 1.673, 13.814], [5.549, 6.796, 18.462], [9.565, 2.346, 13.155], [5.847, 3.603, 11.327]]}, "run_times": ["melt and quench of 2 cells with the learned potential PET-MAD, 64 runs (172 atoms): 2,895 to 4,950 s each on 4 vCPUs (AMD EPYC, Intel Xeon).", "r²SCAN relaxation, 128 runs (172 atoms): 465 to 4,455 s each on 16 vCPUs (AMD EPYC, Intel Xeon).", "HSE06 single point, 4 runs (172 atoms): 569 to 924 s each on 16 vCPUs (AMD EPYC)."]}